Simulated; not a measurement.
{"formula": "La2IrAgZn4", "space_group": "Amm2", "property": "Bader charges", "method": {"name": "r²SCAN, with Bader's analysis of the density", "program": "our DFT code", "known_error": "In our tests on over 100 crystals, our DFT code's and VASP's mean charges of an element differed by 0.01 e in the median, and by about 0.3 e at most, in perchlorates, where our DFT code's match a calculation with all the electrons."}, "notes": ["Sites are numbered by element in the order of the structure's list, and are given only where an element's atoms differ by 0.05 e or more.", "A Bader charge is not an oxidation state: in a salt it's usually smaller, and in an alloy it also counts how the atoms share the space.", "Our own script averages the atoms' charges, and gives any maximum of the density on a bond between two like atoms of a non-metal or metalloid to those atoms.", "Electrons between the atoms, as in an electride, count as an atom's unless the density has a maximum there.", "The values leave out spin–orbit coupling."], "values": {"mean_charges_e": {"La": 1.41, "Ir": -1.45, "Ag": -0.79, "Zn": -0.14}, "charges_of_unlike_sites_e": {"Zn1": -0.1, "Zn2": -0.19}, "mean_basin_volumes_Å3": {"La": 22.1, "Ir": 24.9, "Ag": 21.6, "Zn": 17.4}}, "structure": {"cell": {"a": 7.159, "b": 4.466, "c": 10.029}, "sites": [["La", "2a", 0, 0, 0], ["La", "2b", 0.5, 0, 0.1506], ["Ir", "2a", 0, 0, 0.2771], ["Ag", "2b", 0.5, 0, 0.8593], ["Zn", "4c", 0.1844, 0, 0.7096], ["Zn", "4c", 0.3045, 0, 0.4321]], "relaxed_in": "r²SCAN", "starting_structure": "a calculated one from the Open Quantum Materials Database"}, "ground_state": {"method": "r²SCAN", "program": "our DFT code", "energy_above_hull_meV_per_atom": 44, "magnetic_order": "none"}, "run_times": {"this_property": ["Our DFT code, r²SCAN single point with Bader charges (8 atoms, 576 k-points): 53 s on 4 vCPUs (AMD EPYC)."]}}